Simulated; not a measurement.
{"material": "amorphous Hf₆₅Pb₂₅Si₁₀ oxide", "nominal_atomic_percent": {"Hf": 23.64, "O": 63.64, "Pb": 9.09, "Si": 3.64}, "how_its_cells_were_made": "The learned potential PET-MAD-S 1.6 cooled 6 melts of about 100 atoms (starting temperature 4200 to 4500 K) at 92 to 99 K/ps, with its pressure corrected to DFT's, to 45% of their starting temperature, and then to 300 K in a few ps. VASP, in r²SCAN+rVV10 without spin, then relaxed each glass's atoms and volume at 0 K. Springs kept the hot anions from pairing. So fast a quench leaves more disorder than a real glass has, and the composition may really crystallise or unmix.", "cell": "Number 3 of 6. One cell's values scatter about the glass's.", "atoms_in_the_cell": {"Hf": 23, "O": 63, "Pb": 9, "Si": 4}, "structure": {"method": "A learned potential's quench, last relaxed in r²SCAN+rVV10 by our DFT code.", "cubic_cell_side_angstrom": 11.043, "positions_angstrom": {"Hf": [[9.82, 2.25, 0.19], [7.62, 4.65, 9.11], [6.12, 3.15, 0.7], [8.2, 10.66, 1.47], [5.73, 6.61, 6.98], [1.69, 4.41, 8.47], [9.58, 10.14, 8.97], [5.97, 3.86, 3.99], [10.55, 5.28, 10.52], [4.74, 5.81, 10.28], [8.94, 1.49, 4.15], [9.61, 2.08, 7.88], [10.63, 9.62, 5.92], [10.95, 8.48, 1.44], [6.65, 0.76, 9.65], [9.64, 7.03, 7.72], [3.28, 2.32, 3.67], [0.21, 4.02, 5.37], [8.29, 4.45, 5.8], [5.33, 0.2, 2.21], [5.47, 3.05, 7.56], [2.42, 10.02, 3.5], [3.45, 4.56, 5.8]], "O": [[9.65, 2.58, 5.9], [1.64, 5.13, 6.6], [6.24, 8.25, 6.04], [6.28, 2.85, 9.57], [9.64, 4.3, 4.12], [7.04, 3.97, 2.27], [7.21, 5.57, 4.46], [7.74, 5.96, 7.34], [6.4, 9.78, 1.46], [1.18, 5.59, 4.14], [10.43, 1.08, 9.64], [0.52, 10.28, 2.51], [4.37, 4.22, 0.45], [6.71, 5.07, 10.88], [5.09, 7.55, 8.78], [5.94, 9.91, 9.37], [10.94, 6.61, 0.81], [10.98, 1.8, 3.82], [5.61, 5.06, 8.54], [3.99, 9.65, 7.49], [4.59, 2.61, 5.35], [10.68, 9.58, 10.65], [9.24, 10.73, 4.88], [8.45, 8.5, 8.68], [8.12, 10.44, 10.51], [2.08, 0.93, 2.84], [9.33, 3.46, 9.48], [9.22, 8.08, 5.97], [2.35, 7.99, 3.7], [5.62, 4.63, 6.09], [2.03, 3.0, 5.14], [4.12, 0.09, 3.97], [8.21, 0.64, 8.29], [9.64, 0.99, 2.08], [5.38, 1.12, 0.36], [4.36, 7.35, 0.57], [7.67, 3.31, 7.46], [5.48, 1.1, 7.92], [0.6, 1.46, 0.92], [7.21, 0.6, 3.03], [8.94, 6.12, 9.62], [3.77, 9.83, 1.73], [10.81, 7.76, 3.38], [5.05, 2.37, 2.57], [0.77, 7.74, 5.79], [0.53, 2.88, 7.53], [10.59, 0.17, 7.27], [2.99, 5.59, 9.45], [3.54, 9.29, 10.09], [1.87, 8.5, 0.81], [0.31, 6.0, 8.73], [2.3, 3.37, 2.21], [9.0, 8.89, 1.64], [3.85, 6.49, 6.31], [1.41, 10.36, 5.22], [9.81, 4.06, 0.97], [10.02, 5.23, 6.53], [7.86, 1.78, 0.29], [7.39, 2.75, 4.8], [10.82, 8.8, 7.88], [3.46, 3.49, 7.68], [4.0, 4.61, 3.82], [0.93, 3.81, 10.3]], "Pb": [[5.6, 10.61, 6.13], [1.88, 1.11, 6.8], [2.68, 2.61, 0.23], [2.15, 7.57, 7.59], [1.33, 10.89, 10.31], [2.62, 5.57, 2.19], [7.72, 8.12, 4.38], [7.29, 8.2, 10.62], [8.79, 5.51, 2.45]], "Si": [[0.39, 0.93, 2.5], [1.01, 7.22, 4.27], [4.63, 9.15, 8.87], [3.44, 8.68, 0.59]]}}, "density": {"method": "The volume that VASP's r²SCAN+rVV10 gave after the learned potential's quench.", "known_error": "It was 4% from the measured density (root mean square) in 45 oxide glasses and dense films.", "g_per_cm3": 8.74}, "thermal_conductivity": {"method": "Calculated by the harmonic theory of Allen and Feldman, in r²SCAN+rVV10 without spin, by our plane-wave PAW DFT code. That relaxed the cell's atoms again at its volume, to 0.003 eV/Å, and found its force constants by perturbation theory, at 500 eV and Γ. They were interpolated to 4×4×4 wavevectors, with the long-ranged forces of the Born charges. A mode's diffusivity sums its couplings to the others by the heat flux, and we gave that sum's delta function a Gaussian's standard deviation of 1.1 meV, which is four spacings of the lower half of the modes. The modes have Bose–Einstein statistics, and the structure is frozen at every temperature. Anharmonicity, the long free paths of sound waves, any electrons' heat and a film's interfaces are left out.", "known_error": "It usually reads low, and it failed its check on films. For about 55 bulk oxide glasses at room temperature, it gave a median 0.8 of the measured value, and 0.65 to 1.1 for eight in ten. About a quarter of those were measured as diffusivities, which we multiplied by our own heat capacities. For 19 oxide and nitride films the median was 0.8 too, but that range was 0.5 to 1.6, and it predicted the changes between one laboratory's films no better than assuming none. In–Zn and In–Ga–Zn oxides read 0.45 to 0.75, and no oxide of Hf or Zr could be checked. Other temperatures are nearly unchecked, and the cold values can be much lower still, as Si₃N₄'s was at 100 K.", "at_300_k_w_per_m_k": 0.637, "along_x_y_and_z_at_300_k_w_per_m_k": [0.667, 0.616, 0.629], "by_temperature_w_per_m_k": {"100 K": 0.323, "150 K": 0.439, "200 K": 0.528, "250 K": 0.592, "300 K": 0.637, "400 K": 0.694, "500 K": 0.726, "600 K": 0.745}}, "dielectric_response": {"method": "Perturbation theory in r²SCAN+rVV10 by our DFT code, on a shifted 2×2×2 mesh, with the ions' part from the harmonic modes at Γ. One soft mode can dominate that part in a cell.", "known_error": "These weren't themselves checked against measurements. In 356 oxide cells both constants were a median 2% above those of a method in VASP, whose static constant erred by about 25% against measured oxides. That one was 1.6 to 1.8 times too high for five of nine films with much La or Zr, and only 0.4 to 0.6 of the four highest measured constants, those of Nb₂O₅, SrTa₂O₆, LaLuO₃ and a bismuth borate.", "electronic_dielectric_constant": 4.4, "static_dielectric_constant": 20.7, "mean_born_charges_e": {"Hf": 4.92, "O": -2.47, "Pb": 3.11, "Si": 3.59}}, "run_times": ["r²SCAN+rVV10 relaxation, perturbation theory with a field and Allen–Feldman sums in our DFT code (99 atoms): 775 s on 16 vCPUs (AMD EPYC)."]}